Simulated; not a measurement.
{"material": "amorphous Si₀.₆Hf₀.₄O₂ on 3C-SiC", "family": "amorphous insulators on silicon, germanium and other cubic channels", "design": {"channel": "3C-SiC", "host": "Si", "guest": "Hf", "share": 0.4, "nitrogen": 0}, "what": "one periodic stack of amorphous Si₀.₆Hf₀.₄O₂ and 3C-SiC(001), with two interfaces", "formula": "Hf12C60O80Si88", "method": "A stack is periodic, with two abrupt interfaces on 3C-SiC(001), and has no native oxide, interlayer, hydrogen or fixed charge. Both of the channel's faces end in Si. The insulator has just enough extra anions to take the electrons of the faces' cut bonds. The insulator was melted and quenched between the faces by the learned potential PET-MAD, with every mass set to 25 u, under restraints that keep the channel whole, its back bonds free of anions, the anions apart and the film unpolarised. Then r²SCAN relaxed it for up to about eight steps at one k-point, with the channel's inner planes held, and lined up the two sides by the potentials at their atoms. The insulator's edges are medians over 6 cells of the glass alone, which PET-MAD quenched and r²SCAN relaxed. They are from PBE0 with 1/ε∞ of exact exchange, in one snapshot of PET-MAD's zero-point and 300 K vibrations. The channel's edges are HSE06's at r²SCAN's lattice, with the valence edge raised as spin–orbit coupling raises r²SCAN's. The code is our DFT code, but for the channel's lattice and spin–orbit shift and the glass's ε∞, which are VASP's.", "check_against_measurements": {"summary": "This method failed its check, against internal photoemission from one group on 12 channels and photoemission from seven groups on silicon. Between channels, a change in the insulator's conduction edge over the channel's valence edge was 0.68 eV off (root mean square), where 0.5 was allowed and predicting no change gives 0.70. A change of insulator was 0.69 eV off for electrons, against 0.64, and 0.87 for holes, against 0.92. Without silica, both were about twice as far off as predicting no change. Against internal photoemission, the conduction edges of insulators other than silica lay 0.5 eV too low on silicon, on average, and 0.5 eV too high on germanium. Barriers for holes were 0.7 eV too high on average, and Al₂O₃'s and HfO₂'s on silicon 0.9 to 2.3 eV too high. Nine of the alloy channels weren't compared, SiGe among them. The channel's gap, which the barrier for electrons subtracts, is unchecked, as are the density, the permittivity and the bonds.", "properties": {}}, "caveats": ["The potential feels no long-range field, and it sets where the ions near the interface end up, and so the interface's dipole. Melting eight pairs again in r²SCAN moved their mean barriers by up to 0.7 eV, and the standard errors leave that out.", "A stack has a gap if r²SCAN gives it over 0.3 eV at its one k-point. The others are averaged in, and the mean is unsound if they are the majority.", "By our own rule, a cell is partly crystallised if its cations' strongest Bragg peak is over half a perfect crystal's. Glassy ones have 0.15 to 0.4 of it, and some lie between.", "The hybrid's gaps of these glasses can miss those of real films by about 2 eV either way. Silica's is 9.9 eV against a measured 8.9 (Afanas'ev and Stesmans, 2000)."], "against_photoemission": "This very pair wasn't compared. In the check's SiO₂ on 3C-SiC, the insulator's conduction edge over the channel's valence edge is within 0.1 eV of one group's measured value, and the barrier for holes is 1.09 eV above what follows from that group's gap of the insulator. This design may miss by another amount.", "this_stack": {"electron_barrier_ev": 3.211, "hole_barrier_ev": 2.548, "r2scan_gap_at_one_k_point_ev": 2.443}, "mean_of_all_stacks": {"electron_barrier_ev": 2.93, "hole_barrier_ev": 2.829, "percent_with_a_gap": 100.0}, "partly_crystallised": false, "strongest_bragg_peak_of_the_cations": 0.261, "mean_atom_of_the_channel_faces": {"bonds_to_insulator_anions": 2.1, "bonds_to_insulator_cations": 0.0, "bonds_along_the_face": 0.0, "share_with_under_four_bonds": 0.0}, "largest_force_left_ev_angstrom": 0.087, "quench_ps": 13.8, "structure_from_learned_potential": {"lattice_angstrom": [[8.708, 4.354, 0.0], [-4.354, 8.708, 0.0], [0.0, 0.0, 32.717]], "sites_fractional": [["Si", 0.9728, 0.0027, 0.4029], ["Si", 0.3358, 0.1132, 0.3996], ["Si", 0.1961, 0.3939, 0.3979], ["Si", 0.4833, 0.5117, 0.4033], ["Si", 0.4255, 0.7949, 0.4113], ["Si", 0.6945, 0.8972, 0.3904], ["Si", 0.6148, 0.2088, 0.3967], ["Si", 0.9024, 0.3027, 0.3977], ["Si", 0.7867, 0.5942, 0.3949], ["Si", 0.0659, 0.6948, 0.4038], ["C", 0.2541, 0.2481, 0.365], ["C", 0.3567, 0.9488, 0.3704], ["C", 0.4455, 0.655, 0.367], ["C", 0.5503, 0.3576, 0.3669], ["C", 0.6536, 0.0548, 0.3631], ["C", 0.7464, 0.7457, 0.3621], ["C", 0.8485, 0.4476, 0.3644], ["C", 0.951, 0.1488, 0.3669], ["C", 0.0452, 0.854, 0.3708], ["C", 0.1444, 0.5547, 0.3691], ["Si", 0.104, 0.197, 0.3329], ["Si", 0.2035, 0.9011, 0.3362], ["Si", 0.2973, 0.6041, 0.3343], ["Si", 0.4027, 0.3029, 0.3327], ["Si", 0.4979, 0.9995, 0.3326], ["Si", 0.5921, 0.6978, 0.3316], ["Si", 0.6968, 0.4006, 0.3322], ["Si", 0.8028, 0.1014, 0.3312], ["Si", 0.9004, 0.8004, 0.3321], ["Si", 0.9999, 0.5006, 0.3327], ["C", 0.15, 0.05, 0.2994], ["C", 0.45, 0.15, 0.2994], ["C", 0.35, 0.45, 0.2994], ["C", 0.65, 0.55, 0.2994], ["C", 0.55, 0.85, 0.2994], ["C", 0.85, 0.95, 0.2994], ["C", 0.75, 0.25, 0.2994], ["C", 0.05, 0.35, 0.2994], ["C", 0.95, 0.65, 0.2994], ["C", 0.25, 0.75, 0.2994], ["Si", 0.0, 0.0, 0.2662], ["Si", 0.3, 0.1, 0.2662], ["Si", 0.2, 0.4, 0.2662], ["Si", 0.5, 0.5, 0.2662], ["Si", 0.4, 0.8, 0.2662], ["Si", 0.7, 0.9, 0.2662], ["Si", 0.6, 0.2, 0.2662], ["Si", 0.9, 0.3, 0.2662], ["Si", 0.8, 0.6, 0.2662], ["Si", 0.1, 0.7, 0.2662], ["C", 0.25, 0.25, 0.2329], ["C", 0.35, 0.95, 0.2329], ["C", 0.45, 0.65, 0.2329], ["C", 0.55, 0.35, 0.2329], ["C", 0.65, 0.05, 0.2329], ["C", 0.75, 0.75, 0.2329], ["C", 0.85, 0.45, 0.2329], ["C", 0.95, 0.15, 0.2329], ["C", 0.05, 0.85, 0.2329], ["C", 0.15, 0.55, 0.2329], ["Si", 0.1, 0.2, 0.1996], ["Si", 0.2, 0.9, 0.1996], ["Si", 0.3, 0.6, 0.1996], ["Si", 0.4, 0.3, 0.1996], ["Si", 0.5, 1.0, 0.1996], ["Si", 0.6, 0.7, 0.1996], ["Si", 0.7, 0.4, 0.1996], ["Si", 0.8, 0.1, 0.1996], ["Si", 0.9, 0.8, 0.1996], ["Si", 1.0, 0.5, 0.1996], ["C", 0.15, 0.05, 0.1664], ["C", 0.45, 0.15, 0.1664], ["C", 0.35, 0.45, 0.1664], ["C", 0.65, 0.55, 0.1664], ["C", 0.55, 0.85, 0.1664], ["C", 0.85, 0.95, 0.1664], ["C", 0.75, 0.25, 0.1664], ["C", 0.05, 0.35, 0.1664], ["C", 0.95, 0.65, 0.1664], ["C", 0.25, 0.75, 0.1664], ["Si", 0.0, 0.0, 0.1331], ["Si", 0.3, 0.1, 0.1331], ["Si", 0.2, 0.4, 0.1331], ["Si", 0.5, 0.5, 0.1331], ["Si", 0.4, 0.8, 0.1331], ["Si", 0.7, 0.9, 0.1331], ["Si", 0.6, 0.2, 0.1331], ["Si", 0.9, 0.3, 0.1331], ["Si", 0.8, 0.6, 0.1331], ["Si", 0.1, 0.7, 0.1331], ["C", 0.25, 0.25, 0.0998], ["C", 0.35, 0.95, 0.0998], ["C", 0.45, 0.65, 0.0998], ["C", 0.55, 0.35, 0.0998], ["C", 0.65, 0.05, 0.0998], ["C", 0.75, 0.75, 0.0998], ["C", 0.85, 0.45, 0.0998], ["C", 0.95, 0.15, 0.0998], ["C", 0.05, 0.85, 0.0998], ["C", 0.15, 0.55, 0.0998], ["Si", 0.0947, 0.1997, 0.0656], ["Si", 0.198, 0.9004, 0.0658], ["Si", 0.3038, 0.6014, 0.0659], ["Si", 0.4001, 0.3016, 0.0678], ["Si", 0.4978, 0.9959, 0.0671], ["Si", 0.5951, 0.6975, 0.0665], ["Si", 0.7024, 0.398, 0.0676], ["Si", 0.8054, 0.0986, 0.0658], ["Si", 0.9016, 0.7997, 0.0671], ["Si", 0.9999, 0.5005, 0.0678], ["C", 0.1399, 0.0503, 0.0305], ["C", 0.4484, 0.1489, 0.0361], ["C", 0.3556, 0.45, 0.0327], ["C", 0.6499, 0.5458, 0.0359], ["C", 0.5398, 0.8447, 0.0313], ["C", 0.8521, 0.9479, 0.0313], ["C", 0.7588, 0.2477, 0.0315], ["C", 0.0478, 0.3541, 0.0335], ["C", 0.9503, 0.6489, 0.0351], ["C", 0.2511, 0.7503, 0.0327], ["Si", 0.0029, 0.9696, 0.9933], ["Si", 0.2948, 0.114, 0.0029], ["Si", 0.2016, 0.4002, 0.0023], ["Si", 0.5169, 0.4742, 0.0006], ["Si", 0.3773, 0.8211, 0.9935], ["Si", 0.6974, 0.8874, 0.004], ["Si", 0.6, 0.192, 0.0057], ["Si", 0.8988, 0.3339, 0.9976], ["Si", 0.7941, 0.6093, 0.0045], ["Si", 0.1034, 0.6855, 0.0025], ["O", 0.7843, 0.8572, 0.5909], ["Si", 0.9421, 0.8696, 0.5744], ["O", 0.3137, 0.5068, 0.7898], ["O", 0.6539, 0.5468, 0.422], ["O", 0.7565, 0.6702, 0.6415], ["O", 0.5801, 0.8559, 0.4231], ["Si", 0.0563, 0.2166, 0.7591], ["O", 0.6419, 0.2172, 0.8347], ["O", 0.5298, 0.7214, 0.867], ["O", 0.2999, 0.8263, 0.7924], ["Hf", 0.4572, 0.2493, 0.8693], ["O", 0.0474, 0.3486, 0.4215], ["O", 0.44, 0.6376, 0.4428], ["Si", 0.1636, 0.6383, 0.5574], ["O", 0.5753, 0.1923, 0.6368], ["O", 0.9615, 0.2773, 0.9551], ["O", 0.7008, 0.409, 0.6631], ["O", 0.3526, 0.864, 0.4527], ["O", 0.8888, 0.295, 0.758], ["Si", 0.0552, 0.1426, 0.6152], ["O", 0.9447, 0.1971, 0.8747], ["O", 0.6854, 0.3402, 0.5809], ["Si", 0.6686, 0.8161, 0.8672], ["Si", 0.6039, 0.3483, 0.6238], ["Hf", 0.5634, 0.0809, 0.6881], ["O", 0.9166, 0.5038, 0.6885], ["O", 0.222, 0.1547, 0.759], ["Hf", 0.4052, 0.6711, 0.811], ["O", 0.9046, 0.3387, 0.517], ["O", 0.2669, 0.3029, 0.8657], ["O", 0.0219, 0.987, 0.6], ["O", 0.3652, 0.0008, 0.7063], ["O", 0.4446, 0.2546, 0.7007], ["Si", 0.4472, 0.6015, 0.5898], ["O", 0.4845, 0.5824, 0.5423], ["O", 0.4358, 0.0915, 0.8216], ["O", 0.9925, 0.0573, 0.749], ["O", 0.3574, 0.7501, 0.9499], ["Hf", 0.1837, 0.445, 0.8319], ["O", 0.0879, 0.2886, 0.7132], ["O", 0.2916, 0.6023, 0.8634], ["O", 0.699, 0.7556, 0.4971], ["O", 0.2364, 0.7141, 0.5185], ["O", 0.9961, 0.0548, 0.4516], ["Si", 0.0572, 0.3322, 0.5354], ["Hf", 0.3532, 0.0035, 0.7699], ["O", 0.4852, 0.106, 0.9122], ["Si", 0.862, 0.5987, 0.8309], ["O", 0.0171, 0.5593, 0.8418], ["Hf", 0.5721, 0.6023, 0.4895], ["Si", 0.671, 0.8017, 0.624], ["O", 0.1275, 0.7432, 0.4473], ["O", 0.7778, 0.4551, 0.8339], ["O", 0.2812, 0.6253, 0.5925], ["O", 0.6197, 0.408, 0.4907], ["Si", 0.7236, 0.7184, 0.757], ["O", 0.6734, 0.8959, 0.9116], ["Si", 0.8283, 0.0267, 0.7473], ["Hf", 0.2658, 0.1831, 0.6944], ["O", 0.0662, 0.2842, 0.8058], ["Si", 0.9111, 0.1658, 0.9214], ["O", 0.5243, 0.5718, 0.9629], ["Hf", 0.8496, 0.272, 0.8225], ["Hf", 0.7164, 0.2814, 0.5246], ["O", 0.5309, 0.7364, 0.605], ["Si", 0.6298, 0.0482, 0.9253], ["O", 0.7598, 0.1204, 0.7103], ["O", 0.6883, 0.0881, 0.5066], ["O", 0.8365, 0.4763, 0.978], ["O", 0.0606, 0.2492, 0.5775], ["O", 0.8473, 0.6589, 0.785], ["O", 0.2512, 0.2572, 0.9786], ["O", 0.34, 0.4272, 0.4216], ["O", 0.235, 0.1171, 0.4377], ["O", 0.7437, 0.1651, 0.9209], ["O", 0.6939, 0.623, 0.7175], ["Si", 0.1389, 0.0994, 0.4764], ["O", 0.0334, 0.7276, 0.5744], ["O", 0.4824, 0.1551, 0.4225], ["O", 0.7811, 0.869, 0.7423], ["O", 0.554, 0.3228, 0.9792], ["O", 0.7501, 0.7504, 0.9795], ["O", 0.7815, 0.0834, 0.7926], ["O", 0.4851, 0.4658, 0.6176], ["O", 0.9361, 0.1981, 0.6454], ["Si", 0.2254, 0.8184, 0.4808], ["O", 0.5068, 0.4282, 0.8911], ["O", 0.0561, 0.8196, 0.9765], ["O", 0.1791, 0.9633, 0.5015], ["O", 0.2006, 0.1464, 0.6387], ["O", 0.6379, 0.037, 0.9781], ["O", 0.5579, 0.0394, 0.7597], ["O", 0.9169, 0.6422, 0.4224], ["O", 0.7598, 0.2497, 0.4221], ["O", 0.9267, 0.9182, 0.5274], ["O", 0.643, 0.9336, 0.8347], ["Hf", 0.7863, 0.9306, 0.4867], ["O", 0.1521, 0.5425, 0.978], ["O", 0.5811, 0.7142, 0.7821], ["Si", 0.6088, 0.0721, 0.808], ["Si", 0.7678, 0.5624, 0.6774], ["O", 0.8242, 0.9347, 0.4211], ["O", 0.9601, 0.0298, 0.9481], ["O", 0.3441, 0.9798, 0.9783], ["O", 0.1168, 0.4858, 0.5422], ["Hf", 0.4313, 0.6074, 0.9087], ["Hf", 0.8841, 0.3027, 0.6936], ["O", 0.7989, 0.717, 0.8619], ["O", 0.1426, 0.2368, 0.5029], ["O", 0.6264, 0.9133, 0.6575]]}, "structure_after_r2scan": {"lattice_angstrom": [[8.708, 4.354, 0.0], [-4.354, 8.708, 0.0], [0.0, 0.0, 32.717]], "sites_fractional": [["Si", 0.9757, 0.0021, 0.4031], ["Si", 0.3334, 0.1111, 0.3981], ["Si", 0.1959, 0.3939, 0.3973], ["Si", 0.484, 0.5113, 0.4035], ["Si", 0.4262, 0.7937, 0.4101], ["Si", 0.6957, 0.8967, 0.3906], ["Si", 0.6128, 0.2071, 0.3963], ["Si", 0.9017, 0.302, 0.3971], ["Si", 0.789, 0.5941, 0.3942], ["Si", 0.0683, 0.6945, 0.4032], ["C", 0.2536, 0.2482, 0.3645], ["C", 0.3573, 0.9477, 0.3695], ["C", 0.4461, 0.6544, 0.3669], ["C", 0.5501, 0.3568, 0.3668], ["C", 0.6534, 0.0536, 0.3631], ["C", 0.7473, 0.7458, 0.3619], ["C", 0.8489, 0.4471, 0.3639], ["C", 0.9517, 0.1477, 0.3669], ["C", 0.0466, 0.8539, 0.3707], ["C", 0.1451, 0.5546, 0.3686], ["Si", 0.1036, 0.1969, 0.3329], ["Si", 0.2037, 0.901, 0.336], ["Si", 0.2979, 0.6034, 0.3343], ["Si", 0.4026, 0.3029, 0.3327], ["Si", 0.4984, 0.9992, 0.3326], ["Si", 0.5931, 0.6981, 0.3317], ["Si", 0.6967, 0.4003, 0.3323], ["Si", 0.8026, 0.1007, 0.3315], ["Si", 0.9008, 0.8007, 0.3322], ["Si", 0.0001, 0.5006, 0.3327], ["C", 0.15, 0.05, 0.2994], ["C", 0.45, 0.15, 0.2994], ["C", 0.35, 0.45, 0.2994], ["C", 0.65, 0.55, 0.2994], ["C", 0.55, 0.85, 0.2994], ["C", 0.85, 0.95, 0.2994], ["C", 0.75, 0.25, 0.2994], ["C", 0.05, 0.35, 0.2994], ["C", 0.95, 0.65, 0.2994], ["C", 0.25, 0.75, 0.2994], ["Si", 0.0, 0.0, 0.2662], ["Si", 0.3, 0.1, 0.2662], ["Si", 0.2, 0.4, 0.2662], ["Si", 0.5, 0.5, 0.2662], ["Si", 0.4, 0.8, 0.2662], ["Si", 0.7, 0.9, 0.2662], ["Si", 0.6, 0.2, 0.2662], ["Si", 0.9, 0.3, 0.2662], ["Si", 0.8, 0.6, 0.2662], ["Si", 0.1, 0.7, 0.2662], ["C", 0.25, 0.25, 0.2329], ["C", 0.35, 0.95, 0.2329], ["C", 0.45, 0.65, 0.2329], ["C", 0.55, 0.35, 0.2329], ["C", 0.65, 0.05, 0.2329], ["C", 0.75, 0.75, 0.2329], ["C", 0.85, 0.45, 0.2329], ["C", 0.95, 0.15, 0.2329], ["C", 0.05, 0.85, 0.2329], ["C", 0.15, 0.55, 0.2329], ["Si", 0.1, 0.2, 0.1996], ["Si", 0.2, 0.9, 0.1996], ["Si", 0.3, 0.6, 0.1996], ["Si", 0.4, 0.3, 0.1996], ["Si", 0.5, 1.0, 0.1996], ["Si", 0.6, 0.7, 0.1996], ["Si", 0.7, 0.4, 0.1996], ["Si", 0.8, 0.1, 0.1996], ["Si", 0.9, 0.8, 0.1996], ["Si", 1.0, 0.5, 0.1996], ["C", 0.15, 0.05, 0.1664], ["C", 0.45, 0.15, 0.1664], ["C", 0.35, 0.45, 0.1664], ["C", 0.65, 0.55, 0.1664], ["C", 0.55, 0.85, 0.1664], ["C", 0.85, 0.95, 0.1664], ["C", 0.75, 0.25, 0.1664], ["C", 0.05, 0.35, 0.1664], ["C", 0.95, 0.65, 0.1664], ["C", 0.25, 0.75, 0.1664], ["Si", 0.0, 0.0, 0.1331], ["Si", 0.3, 0.1, 0.1331], ["Si", 0.2, 0.4, 0.1331], ["Si", 0.5, 0.5, 0.1331], ["Si", 0.4, 0.8, 0.1331], ["Si", 0.7, 0.9, 0.1331], ["Si", 0.6, 0.2, 0.1331], ["Si", 0.9, 0.3, 0.1331], ["Si", 0.8, 0.6, 0.1331], ["Si", 0.1, 0.7, 0.1331], ["C", 0.25, 0.25, 0.0998], ["C", 0.35, 0.95, 0.0998], ["C", 0.45, 0.65, 0.0998], ["C", 0.55, 0.35, 0.0998], ["C", 0.65, 0.05, 0.0998], ["C", 0.75, 0.75, 0.0998], ["C", 0.85, 0.45, 0.0998], ["C", 0.95, 0.15, 0.0998], ["C", 0.05, 0.85, 0.0998], ["C", 0.15, 0.55, 0.0998], ["Si", 0.0951, 0.1998, 0.0654], ["Si", 0.1984, 0.9002, 0.0656], ["Si", 0.3039, 0.6013, 0.0658], ["Si", 0.4004, 0.3013, 0.0676], ["Si", 0.4979, 0.9962, 0.0669], ["Si", 0.5953, 0.6977, 0.0664], ["Si", 0.7025, 0.3984, 0.0674], ["Si", 0.8055, 0.0985, 0.0657], ["Si", 0.9019, 0.7996, 0.0669], ["Si", 0.9999, 0.5005, 0.0676], ["C", 0.1407, 0.0504, 0.0305], ["C", 0.4487, 0.1488, 0.0359], ["C", 0.3557, 0.4498, 0.0326], ["C", 0.6501, 0.5464, 0.0358], ["C", 0.5407, 0.8457, 0.0312], ["C", 0.8527, 0.9482, 0.0313], ["C", 0.759, 0.2478, 0.0316], ["C", 0.0483, 0.3541, 0.0332], ["C", 0.9508, 0.6489, 0.0349], ["C", 0.2519, 0.75, 0.0324], ["Si", 0.0043, 0.9701, 0.9934], ["Si", 0.2952, 0.1138, 0.0026], ["Si", 0.2019, 0.4005, 0.002], ["Si", 0.5173, 0.4743, 0.0005], ["Si", 0.3789, 0.8217, 0.9935], ["Si", 0.6987, 0.8872, 0.004], ["Si", 0.6002, 0.1931, 0.0058], ["Si", 0.8992, 0.3338, 0.9975], ["Si", 0.7946, 0.6089, 0.0043], ["Si", 0.1041, 0.686, 0.0022], ["O", 0.7936, 0.8524, 0.5908], ["Si", 0.9534, 0.8627, 0.5759], ["O", 0.3273, 0.5042, 0.79], ["O", 0.6568, 0.5454, 0.4211], ["O", 0.7688, 0.6696, 0.6423], ["O", 0.5793, 0.8542, 0.4221], ["Si", 0.0667, 0.217, 0.7594], ["O", 0.6497, 0.2227, 0.8331], ["O", 0.5411, 0.7211, 0.8664], ["O", 0.3131, 0.823, 0.7912], ["Hf", 0.4659, 0.2505, 0.8691], ["O", 0.0474, 0.3473, 0.4204], ["O", 0.445, 0.6329, 0.4433], ["Si", 0.1735, 0.6314, 0.5579], ["O", 0.5882, 0.191, 0.6366], ["O", 0.9609, 0.2787, 0.9546], ["O", 0.7115, 0.4086, 0.6635], ["O", 0.3531, 0.858, 0.4516], ["O", 0.8988, 0.2955, 0.758], ["Si", 0.067, 0.1349, 0.6156], ["O", 0.9522, 0.1977, 0.8745], ["O", 0.7047, 0.3394, 0.5817], ["Si", 0.6779, 0.8182, 0.8673], ["Si", 0.618, 0.3471, 0.6237], ["Hf", 0.5743, 0.0797, 0.688], ["O", 0.9301, 0.5012, 0.6874], ["O", 0.2311, 0.1517, 0.7593], ["Hf", 0.4177, 0.6698, 0.8109], ["O", 0.9185, 0.3359, 0.5164], ["O", 0.2758, 0.3039, 0.8655], ["O", 0.032, 0.9772, 0.603], ["O", 0.3768, 0.0007, 0.7063], ["O", 0.4537, 0.2546, 0.6997], ["Si", 0.46, 0.6003, 0.5892], ["O", 0.4987, 0.589, 0.5415], ["O", 0.4454, 0.0921, 0.8213], ["O", 0.0014, 0.0584, 0.7485], ["O", 0.3652, 0.7514, 0.9494], ["Hf", 0.1949, 0.4478, 0.832], ["O", 0.0993, 0.2883, 0.7134], ["O", 0.3011, 0.6048, 0.8629], ["O", 0.714, 0.7583, 0.4939], ["O", 0.24, 0.7072, 0.5181], ["O", 0.995, 0.0475, 0.4538], ["Si", 0.0703, 0.3245, 0.5353], ["Hf", 0.3639, 0.002, 0.7699], ["O", 0.4896, 0.1067, 0.912], ["Si", 0.875, 0.6027, 0.8315], ["O", 0.0307, 0.5657, 0.8419], ["Hf", 0.5849, 0.6051, 0.4882], ["Si", 0.6817, 0.7993, 0.6246], ["O", 0.1275, 0.7415, 0.4473], ["O", 0.7918, 0.4585, 0.834], ["O", 0.2938, 0.6219, 0.5921], ["O", 0.6368, 0.4116, 0.4911], ["Si", 0.7365, 0.7184, 0.7573], ["O", 0.6777, 0.8956, 0.912], ["Si", 0.8374, 0.0271, 0.7474], ["Hf", 0.276, 0.1812, 0.6948], ["O", 0.0768, 0.287, 0.8056], ["Si", 0.9151, 0.1659, 0.9212], ["O", 0.5267, 0.5687, 0.9621], ["Hf", 0.8591, 0.2742, 0.8224], ["Hf", 0.7302, 0.283, 0.525], ["O", 0.5414, 0.7341, 0.6061], ["Si", 0.6333, 0.048, 0.9255], ["O", 0.7699, 0.1202, 0.7101], ["O", 0.7044, 0.0901, 0.5068], ["O", 0.8366, 0.4761, 0.9779], ["O", 0.071, 0.2326, 0.5758], ["O", 0.861, 0.6619, 0.7853], ["O", 0.2512, 0.2572, 0.9783], ["O", 0.3392, 0.4272, 0.4208], ["O", 0.2241, 0.1035, 0.4341], ["O", 0.7476, 0.163, 0.9191], ["O", 0.7091, 0.6201, 0.7183], ["Si", 0.1434, 0.093, 0.4762], ["O", 0.0423, 0.7189, 0.5752], ["O", 0.4779, 0.1552, 0.4216], ["O", 0.791, 0.8694, 0.7417], ["O", 0.5545, 0.3228, 0.979], ["O", 0.75, 0.7501, 0.9795], ["O", 0.7914, 0.0842, 0.7927], ["O", 0.4988, 0.4626, 0.6159], ["O", 0.9497, 0.1972, 0.6454], ["Si", 0.2288, 0.8123, 0.4807], ["O", 0.5153, 0.4308, 0.8894], ["O", 0.0577, 0.8205, 0.9764], ["O", 0.1889, 0.9595, 0.5014], ["O", 0.2127, 0.1421, 0.6388], ["O", 0.6408, 0.0378, 0.9778], ["O", 0.5685, 0.0408, 0.7596], ["O", 0.9197, 0.6411, 0.4212], ["O", 0.7587, 0.2487, 0.421], ["O", 0.942, 0.915, 0.5291], ["O", 0.6527, 0.9372, 0.8352], ["Hf", 0.8049, 0.9338, 0.4875], ["O", 0.1532, 0.543, 0.9777], ["O", 0.5933, 0.7148, 0.782], ["Si", 0.6184, 0.0747, 0.808], ["Si", 0.7809, 0.5608, 0.6778], ["O", 0.8256, 0.9355, 0.4207], ["O", 0.9621, 0.0307, 0.9482], ["O", 0.3446, 0.9801, 0.9779], ["O", 0.1312, 0.4763, 0.5437], ["Hf", 0.4393, 0.6099, 0.9083], ["Hf", 0.8964, 0.301, 0.6936], ["O", 0.8104, 0.722, 0.8618], ["O", 0.1546, 0.2331, 0.5012], ["O", 0.6378, 0.9126, 0.6576]]}, "definitions": "The barrier for holes is the channel's valence edge less the insulator's, and that for electrons is the insulator's conduction edge less the channel's. By our own rule, the glass's valence edge passes over one filled level for every 20 anions, which in oxides usually puts it 0.2 to 0.7 eV under the highest, and with nitrogen can put it further. Its conduction edge passes over up to as many empty levels that are spread over fewer than ten atoms.", "run_times": ["r²SCAN and HSE06 on the channel's crystal in our DFT code (8 atoms): 9 s on 16 vCPUs (AMD EPYC).", "melt, quench and vibrations of the glass with PET-MAD, 6 runs (105 atoms): 2,410 to 2,754 s each on 4 vCPUs (AMD EPYC).", "r²SCAN relaxation of the glass in our DFT code, 6 runs (105 atoms): 123 to 707 s each on 16 vCPUs (AMD EPYC, Intel Xeon).", "levels of the glass in our DFT code, once with HSE06 and twice with dielectric-dependent PBE0, 6 runs (105 atoms): 325 to 522 s each on 16 vCPUs (AMD EPYC).", "melt and quench of the insulator on the channel with PET-MAD, 10 runs (240 atoms): 622 to 1,269 s each on 16 vCPUs (AMD EPYC, Intel Xeon).", "r²SCAN relaxation of the stack in our DFT code, 10 runs (240 atoms): 90 to 323 s each on 16 vCPUs (AMD EPYC, Intel Xeon)."]}